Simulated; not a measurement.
{"formula": "Lu3Mn3Ga2Si", "space_group": "P-62m", "property": "Bader charges", "method": {"name": "r²SCAN, with Bader's analysis of the density", "program": "our DFT code", "known_error": "In our tests on over 100 crystals, our DFT code's and VASP's mean charges of an element differed by 0.01 e in the median, and by about 0.3 e at most, in perchlorates, where our DFT code's match a calculation with all the electrons."}, "notes": ["Sites are numbered by element in the order of the structure's list, and are given only where an element's atoms differ by 0.05 e or more.", "A range is over the atoms of one site, which the magnetic order or its distortion makes unlike.", "A Bader charge is not an oxidation state: in a salt it's usually smaller, and in an alloy it also counts how the atoms share the space.", "Our own script averages the atoms' charges, and gives any maximum of the density on a bond between two like atoms of a non-metal or metalloid to those atoms.", "Electrons between the atoms, as in an electride, count as an atom's unless the density has a maximum there.", "The remaining notes are on the crystal's structure and ground state.", "r²SCAN can give a metal moments that are too large, or that the real one lacks, and can choose the wrong order.", "r²SCAN's large moments on Mn made several metals' volumes over 5% too large in our tests."], "caution": "The crystal's structure or ground state is in some doubt; see the notes after the results.", "values": {"mean_charges_e": {"Lu": 1.51, "Mn": 0.08, "Ga": -1.63, "Si": -1.52}, "charges_of_unlike_sites_e": {"Mn": {"from": 0.06, "to": 0.11}}, "mean_basin_volumes_Å3": {"Lu": 15.6, "Mn": 16.5, "Ga": 24.9, "Si": 22.6}}, "structure": {"cell": {"a": 6.936, "c": 4.05}, "sites": [["Lu", "3f", 0.4168, 0, 0], ["Mn", "3g", 0.7682, 0, 0.5], ["Ga", "2d", "1/3", "2/3", 0.5], ["Si", "1a", 0, 0, 0]], "relaxed_in": "r²SCAN", "starting_structure": "a measured one from the Crystallography Open Database"}, "ground_state": {"method": "r²SCAN", "program": "our DFT code", "energy_above_hull_meV_per_atom": 14, "magnetic_order": "antiferromagnetic"}, "notes_on_the_results": {"notes": ["The remaining notes are on the crystal's structure and ground state.", "A non-collinear magnetic order, of which none was calculated, is likely to be lower.", "In its magnetic order, a distortion strains the crystal by up to 0.4% and shifts atoms by up to 0.03 Å, which is averaged out in the structure that is given."]}, "run_times": {"this_property": ["Our DFT code, r²SCAN single point with Bader charges (18 atoms, 252 k-points, spin-polarised): 2.1 min on 16 vCPUs (AMD EPYC)."]}}